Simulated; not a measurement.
{"formula": "V2O5", "space_group": "Pnma", "property": "refractive index and optical absorption", "method": {"name": "r²SCAN+rVV10 by independent particles, moved to HSE06's gap, without excitons, local fields, phonons or spin–orbit coupling", "program": "dft", "known_error": "In our tests on 54 crystals with direct gaps over 1.2 eV, it missed the refractive index measured below the gap by 3% on average, while Abbe numbers were about a quarter too high, and absorption near the edge was often only half the measured."}, "notes": ["Local fields would lower the index and the absorption most for light polarised perpendicular to its layers. In our tests on four layered semiconductors, that index less the one within the layers was 0.2 to 0.6 too high, so a large birefringence may be half the real one, and a small one many times too small or of the wrong sign.", "The onsets share the error of HSE06's gap. In our tests on 25 oxides of early transition metals to which it gave 2 to 4 eV, HSE06 missed the measured gap, mostly an edge of absorption, by 0.4 eV on average, and was usually too wide.", "Coordinates of k are in the reciprocal axes of the conventional cell.", "The remaining notes are on the crystal's structure and ground state.", "In our tests on thirteen oxides of pentavalent V, the gap in r²SCAN was from 13% narrower than the measured one to 30% wider, and more often wider."], "caution": "The crystal's structure or ground state is in some doubt; see the notes after the results.", "structure": {"cell": {"a": 9.897, "b": 3.555, "c": 9.849}, "sites": [["V", "4c", 0.0703, 0.25, 0.1064], ["V", "4c", 0.374, 0.25, 0.0168], ["O", "4c", 0.0711, 0.25, 0.5372], ["O", "4c", 0.2441, 0.25, 0.1437], ["O", "4c", 0.2882, 0.25, 0.8826], ["O", "4c", 0.4359, 0.25, 0.544], ["O", "4c", 0.4955, 0.25, 0.2523]], "relaxed_in": "r²SCAN+rVV10", "starting_structure": "a calculated one from the Materials Project"}, "values": {"refractive_index_at_long_wavelengths": 2.22, "electronic_permittivity": 4.93, "refractive_index_at_589_nm": 2.31, "refractive_index_at_589_nm_by_polarisation": {"along a": 2.39, "along b": 2.26, "along c": 2.29}, "birefringence_at_long_wavelengths": 0.117, "birefringence_at_589_nm": 0.126, "abbe_number": 17, "onset_of_direct_absorption_at_1_per_μm_eV": 3.85, "onset_above_band_gap_eV": 0.29, "onset_of_direct_absorption_at_10_per_μm_eV": 3.94, "direct_absorption_at_589_nm_per_μm": 0, "efficiency_of_an_ideal_solar_cell_0.5_μm_thick_by_direct_absorption_percent": 0.2}, "measured": ["Measured on V2O5 (Pmmn): electronic permittivity 4.", "Measured on V2O5 (Pmmn): refractive index 2.42."], "ground_state": {"method": "r²SCAN+rVV10", "program": "dft", "energy_above_hull_meV_per_atom": 26, "magnetic_order": "none"}, "notes_on_the_results": {"notes": ["Every transition is moved up by 1.27 eV, which makes the least direct gap 3.73 eV, as in HSE06. The band gap in HSE06 is 3.56 eV, and without phonons nothing is absorbed between the two.", "The transition across r²SCAN+rVV10's least direct gap, at a point near k = (0, 0, 0.33), is weak: its Kane energy 2|p|²/m is 0.02 eV, as a mean over polarisations (0.00 along a, 0.05 along b and 0.00 along c). Several states lie at each end, and the Kane energy is summed over those at one end. The first transition at that point whose mean Kane energy is 1 eV or more lies 1.85 eV higher.", "Some polarisation reaches 1 per μm at 3.78 eV, and at 3.99 eV all of them do, a spread of 0.21 eV. By axis, it is first reached at 3.85 eV along a, 3.78 eV along b and 3.99 eV along c.", "Up to 11 eV, the mean ε₂, smoothed, has peaks of 4.4 at 4.2 eV, 7.2 at 6.0 eV, 6.9 at 7.6 eV and 7.2 at 8.3 eV.", "The remaining notes are on the crystal's structure and ground state.", "The crystal lies 26 meV per atom above another structure of this formula, one from our own calculations in space group P4/n."]}, "run_times": {"this_property": ["HSE06 single point with band energies (28 atoms, 32 k-points, bands at 2 k-points): 46 s on 16 vCPUs (AMD EPYC).", "r²SCAN+rVV10 single point with independent-particle optics, 2 runs (28 atoms, 48 k-points): 42 s (1 k-point for the optics, 79 empty bands) and 8.8 min (118 empty bands) on 4 vCPUs (AMD EPYC).", "Together these used 50 vCPU-minutes."]}}